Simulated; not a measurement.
{"formula": "Zr10Ir3Pt3", "space_group": "P-62m", "property": "Mössbauer parameters", "of": {"nucleus": "193Ir"}, "method": {"name": "r²SCAN", "program": "dft", "known_error": "These runs use's own PAW data, which differ from the ground state's."}, "notes": ["Spin–orbit coupling is left out, which can move the gradients at and beside Ir and Pt. In our tests it moved some heavy elements' by next to nothing, and Bi's in Bi₂Se₃ by over half."], "structure": {"cell": {"a": 8.156, "c": 5.441}, "sites": [["Zr", "3f", 0.2431, 0, 0], ["Zr", "3g", 0.7549, 0, 0.5], ["Zr", "4h", "1/3", "2/3", 0.2466], ["Ir", "3f", 0.6049, 0, 0], ["Pt", "3g", 0.3979, 0, 0.5]], "relaxed_in": "r²SCAN", "starting_structure": "a calculated one from the Materials Project"}, "values": {"sites": {"Ir": {"isomer_shift_mm_per_s": 2.09, "quadrupole_splitting_mm_per_s": 0.32, "Vzz_1e21_V_per_m2": 2.07, "asymmetry": 0.19, "Vzz_axis": "along c"}}}, "ground_state": {"method": "r²SCAN", "program": "dft", "energy_above_hull_meV_per_atom": 29, "magnetic_order": "none"}, "notes_on_the_results": {"notes": ["The parameters are for atoms at rest. Velocities are for the γ ray of 73 keV. The splitting has the sign of eQVzz, for the ground level's tabulated quadrupole moment Q of +751 mb (Stone, IAEA, INDC(NDS)-0833, 2021).", "At Ir, a coarser mesh of k-points changes the quadrupole splitting by 0.02 mm/s.", "By Löwdin's projections in the DFT code, Ir's d orbitals hold 7.97 electrons, and dxy + dx²−y² − (dxz + dyz)/2 − dz² is −0.02, with z along the axis of Vzz. These counts move charge from anions to cations, so they compare only between sites with like neighbours, and to about 0.03 electron. A positive imbalance makes Vzz more positive, but uneven p orbitals, which aren't counted, often outweigh it.", "The isomer shift is against Ir metal, from the density at the nucleus by a straight line that is fitted to the measured shifts of 7 sites. So few sites make the known error itself unsure, and five of them are complex ions, which we calculated in salts of our own choice."]}, "run_times": {"this_property": ["r²SCAN single point with electric field gradients (16 atoms, 768 k-points): 2.9 min on 4 vCPUs (Intel Xeon).", "r²SCAN single point with electric field gradients on a coarser k-mesh as a check (16 atoms, 324 k-points): 48 s on 4 vCPUs (Intel Xeon).", "r²SCAN single point (16 atoms, 324 k-points): 70 s on 4 vCPUs (AMD EPYC).", "Together these used 19 vCPU-minutes."]}}